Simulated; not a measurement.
{"material": "MgSe₀.₅₆₂₅Te₀.₄₃₇₅/GaSb on GaSb(110)", "family": "junctions between semiconductors of different families", "design": {"substrate": "GaSb", "face": "110", "first": "MgSe0.5625Te0.4375", "second": "GaSb"}, "junction": "MgSe₀.₅₆₂₅Te₀.₄₃₇₅/GaSb on GaSb(110)", "substrate": "GaSb", "face": "110", "method": "VASP. Each layer is strained to the substrate's lattice and relaxed in r²SCAN+rVV10. Its band edges are HSE06's, plus the shift that spin–orbit coupling gives the valence edge in r²SCAN. A superlattice of the two, relaxed in r²SCAN, lines them up. An alloy's conduction edge is the centre of its lowest unfolded valley. Its valence edge comes from the centre of its cell's three top levels, split again by the standard three-band formula, with its parents' calculated splitting under this strain and the cell's own strength of spin–orbit coupling.", "check_against_measurements": {"summary": "Against 14 measured junctions between families, the barrier for holes missed by 0.38 eV on average and by up to 0.75. Ten have germanium or its tin alloy as one side, six of them from one laboratory, and all ten steps came out too large in size. Only two join a III–V to a II–VI, and both came out about 0.2 eV too small. The other two, with silicon and copper chloride, came out 0.6 eV too small, and silicon-rich layers were left out of these rules after that was seen. Ten were measured on (001), where the offset depends on the interface's make-up, and all were calculated on (110). Barriers for electrons missed by 0.34 on average, their changes were no better than predicting none, and the gaps weren't scored.", "properties": {"barrier for holes": {"bar": "missed, with values 0.38 eV off on average against a bar of 0.34, though its error in a change is 0.17 where predicting no change has 0.49", "least_change_taken_as_resolved": "0.65 eV"}}, "failed": {"barrier for electrons": "an error in a change of 0.34 eV, against a bar of 0.17 and 0.33 for predicting no change"}}, "limits": "The atoms are at rest and the interfaces abrupt. Each layer is taken as coherent and uniform, whether or not it could be grown so. This method's gaps are mostly too small, by up to about 0.3 eV in cubic III–V compounds, 0.5 in cubic II–VI ones and 0.9 in ZnO, so it can close a narrow gap that is really open. Real interfaces between families mix and dope each other, which is left out. Against the centre of the top levels in cells of 256 atoms, in r²SCAN without spin–orbit coupling, an alloy's valence edge was mostly within 0.04 eV, but up to 0.12 too low in alloys of very unlike anions, whose highest, partly localised level lay up to 0.18 above it. The small cell also mixes the valleys, so the conduction edge can lie 0.3 eV above the cell's lowest level, and is then uncertain by about 0.1.", "definition": "A barrier is the step in energy that a carrier meets in passing from the first layer into the second, as the mean of the superlattice's two interfaces. For electrons it is the second layer's conduction edge less the first's, and for holes the first layer's valence edge less the second's.", "barriers_eV": {"HSE06": {"electrons": -0.422, "holes": -1.804}, "HSE06 with spin–orbit coupling": {"electrons": -0.422, "holes": -1.862}}, "alignment_as_calculated": "of type I, with both carriers in the second layer, though its smaller barrier is near enough to zero for the method's error to change the type", "first_layer": {"material": "MgSe0.5625Te0.4375", "cell": "one special quasirandom structure of 32 atoms", "unstrained_a_by_Vegards_law_A": 6.161, "mean_strain_in_plane_percent": -0.84, "strain_along_growth_axis_percent": 0.71, "mean_tensile_stress_in_plane_GPa": -0.5, "mean_bond_lengths_A": {"Mg–Se": 2.585, "Mg–Te": 2.764}, "band_gap_eV": {"HSE06": 3.041, "HSE06 with spin–orbit coupling": 2.877}, "HSE06_valleys_above_conduction_edge_eV": {"Γ": [0.0], "X": [0.52, 0.52, 0.46], "Δ": [0.69, 0.69, 0.63], "L": [1.3, 1.3, 1.22, 1.22]}, "splitting_of_top_two_valence_bands_from_its_parents_under_this_strain_eV": 0.057, "small_cells_own_highest_level_above_the_valence_edge_eV": 0.088, "structure_before_relaxing": {"cell_A": [[8.639, 0.0, 0.0], [0.0, 12.218, 0.0], [0.0, 0.0, 8.757]], "symbols": ["Mg", "Se", "Mg", "Se", "Mg", "Te", "Mg", "Se", "Mg", "Se", "Mg", "Se", "Mg", "Te", "Mg", "Te", "Mg", "Se", "Mg", "Se", "Mg", "Se", "Mg", "Te", "Mg", "Se", "Mg", "Te", "Mg", "Te", "Mg", "Te"], "positions_A": [[0.0, 0.0, 1.095], [0.0, 1.527, 3.284], [2.16, 3.054, 3.284], [2.16, 4.582, 1.095], [0.0, 0.0, 5.473], [0.0, 1.527, 7.663], [2.16, 3.054, 7.663], [2.16, 4.582, 5.473], [0.0, 6.109, 1.095], [0.0, 7.636, 3.284], [2.16, 9.164, 3.284], [2.16, 10.691, 1.095], [0.0, 6.109, 5.473], [0.0, 7.636, 7.663], [2.16, 9.164, 7.663], [2.16, 10.691, 5.473], [4.32, 0.0, 1.095], [4.32, 1.527, 3.284], [6.48, 3.054, 3.284], [6.48, 4.582, 1.095], [4.32, 0.0, 5.473], [4.32, 1.527, 7.663], [6.48, 3.054, 7.663], [6.48, 4.582, 5.473], [4.32, 6.109, 1.095], [4.32, 7.636, 3.284], [6.48, 9.164, 3.284], [6.48, 10.691, 1.095], [4.32, 6.109, 5.473], [4.32, 7.636, 7.663], [6.48, 9.164, 7.663], [6.48, 10.691, 5.473]]}, "structure_after_relaxing": {"cell_A": [[8.639, 0.0, 0.0], [0.0, 12.218, 0.0], [0.0, 0.0, 8.775]], "symbols": ["Mg", "Se", "Mg", "Se", "Mg", "Te", "Mg", "Se", "Mg", "Se", "Mg", "Se", "Mg", "Te", "Mg", "Te", "Mg", "Se", "Mg", "Se", "Mg", "Se", "Mg", "Te", "Mg", "Se", "Mg", "Te", "Mg", "Te", "Mg", "Te"], "positions_A": [[0.118, 0.018, 1.231], [0.045, 1.611, 3.243], [2.177, 3.078, 3.267], [2.173, 4.545, 1.147], [0.01, 0.145, 5.348], [0.03, 1.582, 7.718], [2.243, 3.24, 7.677], [2.169, 4.526, 5.416], [0.001, 5.958, 1.23], [0.042, 7.567, 3.257], [2.182, 9.073, 3.18], [2.191, 10.724, 1.18], [0.118, 6.083, 5.374], [0.06, 7.54, 7.728], [2.18, 9.305, 7.819], [2.195, 10.704, 5.432], [4.198, 0.133, 1.098], [4.272, 1.578, 3.247], [6.46, 2.929, 3.169], [6.464, 4.538, 1.164], [4.317, 0.255, 5.481], [4.254, 1.604, 7.717], [6.354, 3.087, 7.814], [6.468, 4.518, 5.434], [4.319, 5.973, 1.209], [4.275, 7.551, 3.24], [6.459, 8.928, 3.281], [6.447, 10.727, 1.169], [4.201, 6.086, 5.345], [4.297, 7.541, 7.702], [6.504, 9.184, 7.677], [6.451, 10.719, 5.403]]}}, "second_layer": {"material": "GaSb", "cell": "four atoms", "unstrained_a_by_Vegards_law_A": 6.109, "mean_strain_in_plane_percent": 0.0, "strain_along_growth_axis_percent": 0.0, "mean_tensile_stress_in_plane_GPa": -0.1, "mean_bond_lengths_A": {"Ga–Sb": 2.645}, "band_gap_eV": {"HSE06": 0.815, "HSE06 with spin–orbit coupling": 0.593}, "HSE06_valleys_above_conduction_edge_eV": {"Γ": [-0.0], "L": [0.19, 0.19, 0.19, 0.19], "Δ": [0.55, 0.55, 0.55], "X": [0.6, 0.6, 0.6]}, "r2SCAN_splitting_of_top_two_valence_bands_eV": 0.0, "structure_before_relaxing": {"cell_A": [[4.32, 0.0, 0.0], [0.0, 6.109, 0.0], [0.0, 0.0, 4.32]], "symbols": ["Ga", "Sb", "Ga", "Sb"], "positions_A": [[0.0, 0.0, 1.08], [0.0, 1.527, 3.24], [2.16, 3.054, 3.24], [2.16, 4.582, 1.08]]}, "structure_after_relaxing": {"cell_A": [[4.32, 0.0, 0.0], [0.0, 6.109, 0.0], [0.0, 0.0, 4.32]], "symbols": ["Ga", "Sb", "Ga", "Sb"], "positions_A": [[0.0, 0.0, 1.08], [0.0, 1.527, 3.24], [2.16, 3.054, 3.24], [2.16, 4.582, 1.08]]}}, "superlattice_before_relaxing": {"cell_A": [[8.639, 0.0, 0.0], [0.0, 12.218, 0.0], [0.0, 0.0, 34.829]], "symbols": ["Mg", "Se", "Mg", "Se", "Mg", "Te", "Mg", "Se", "Mg", "Se", "Mg", "Se", "Mg", "Te", "Mg", "Te", "Mg", "Se", "Mg", "Se", "Mg", "Se", "Mg", "Te", "Mg", "Se", "Mg", "Te", "Mg", "Te", "Mg", "Te", "Mg", "Se", "Mg", "Se", "Mg", "Te", "Mg", "Se", "Mg", "Se", "Mg", "Se", "Mg", "Te", "Mg", "Te", "Mg", "Se", "Mg", "Se", "Mg", "Se", "Mg", "Te", "Mg", "Se", "Mg", "Te", "Mg", "Te", "Mg", "Te", "Ga", "Sb", "Ga", "Sb", "Ga", "Sb", "Ga", "Sb", "Ga", "Sb", "Ga", "Sb", "Ga", "Sb", "Ga", "Sb", "Ga", "Sb", "Ga", "Sb", "Ga", "Sb", "Ga", "Sb", "Ga", "Sb", "Ga", "Sb", "Ga", "Sb", "Ga", "Sb", "Ga", "Sb", "Ga", "Sb", "Ga", "Sb", "Ga", "Sb", "Ga", "Sb", "Ga", "Sb", "Ga", "Sb", "Ga", "Sb", "Ga", "Sb", "Ga", "Sb", "Ga", "Sb", "Ga", "Sb", "Ga", "Sb", "Ga", "Sb", "Ga", "Sb", "Ga", "Sb"], "positions_A": [[0.118, 0.018, 1.231], [0.045, 1.611, 3.243], [2.177, 3.078, 3.267], [2.173, 4.545, 1.147], [0.01, 0.145, 5.348], [0.03, 1.582, 7.718], [2.243, 3.24, 7.677], [2.169, 4.526, 5.416], [0.001, 5.958, 1.23], [0.042, 7.567, 3.257], [2.182, 9.073, 3.18], [2.191, 10.724, 1.18], [0.118, 6.083, 5.374], [0.06, 7.54, 7.728], [2.18, 9.305, 7.819], [2.195, 10.704, 5.432], [4.198, 0.133, 1.098], [4.272, 1.578, 3.247], [6.46, 2.929, 3.169], [6.464, 4.538, 1.164], [4.317, 0.255, 5.481], [4.254, 1.604, 7.717], [6.354, 3.087, 7.814], [6.468, 4.518, 5.434], [4.319, 5.973, 1.209], [4.275, 7.551, 3.24], [6.459, 8.928, 3.281], [6.447, 10.727, 1.169], [4.201, 6.086, 5.345], [4.297, 7.541, 7.702], [6.504, 9.184, 7.677], [6.451, 10.719, 5.403], [0.118, 0.018, 10.006], [0.045, 1.611, 12.018], [2.177, 3.078, 12.042], [2.173, 4.545, 9.922], [0.01, 0.145, 14.123], [0.03, 1.582, 16.493], [2.243, 3.24, 16.452], [2.169, 4.526, 14.191], [0.001, 5.958, 10.005], [0.042, 7.567, 12.032], [2.182, 9.073, 11.955], [2.191, 10.724, 9.955], [0.118, 6.083, 14.149], [0.06, 7.54, 16.503], [2.18, 9.305, 16.594], [2.195, 10.704, 14.207], [4.198, 0.133, 9.873], [4.272, 1.578, 12.022], [6.46, 2.929, 11.944], [6.464, 4.538, 9.939], [4.317, 0.255, 14.256], [4.254, 1.604, 16.491], [6.354, 3.087, 16.589], [6.468, 4.518, 14.209], [4.319, 5.973, 9.984], [4.275, 7.551, 12.014], [6.459, 8.928, 12.056], [6.447, 10.727, 9.944], [4.201, 6.086, 14.12], [4.297, 7.541, 16.477], [6.504, 9.184, 16.452], [6.451, 10.719, 14.178], [0.0, -0.0, 18.63], [0.0, 1.527, 20.79], [2.16, 3.054, 20.79], [2.16, 4.582, 18.63], [0.0, -0.0, 22.949], [0.0, 1.527, 25.109], [2.16, 3.054, 25.109], [2.16, 4.582, 22.949], [0.0, -0.0, 27.269], [0.0, 1.527, 29.429], [2.16, 3.054, 29.429], [2.16, 4.582, 27.269], [0.0, -0.0, 31.589], [0.0, 1.527, 33.749], [2.16, 3.054, 33.749], [2.16, 4.582, 31.589], [0.0, 6.109, 18.63], [0.0, 7.636, 20.79], [2.16, 9.164, 20.79], [2.16, 10.691, 18.63], [0.0, 6.109, 22.949], [0.0, 7.636, 25.109], [2.16, 9.164, 25.109], [2.16, 10.691, 22.949], [0.0, 6.109, 27.269], [0.0, 7.636, 29.429], [2.16, 9.164, 29.429], [2.16, 10.691, 27.269], [0.0, 6.109, 31.589], [0.0, 7.636, 33.749], [2.16, 9.164, 33.749], [2.16, 10.691, 31.589], [4.32, -0.0, 18.63], [4.32, 1.527, 20.79], [6.48, 3.054, 20.79], [6.48, 4.582, 18.63], [4.32, -0.0, 22.949], [4.32, 1.527, 25.109], [6.48, 3.054, 25.109], [6.48, 4.582, 22.949], [4.32, -0.0, 27.269], [4.32, 1.527, 29.429], [6.48, 3.054, 29.429], [6.48, 4.582, 27.269], [4.32, -0.0, 31.589], [4.32, 1.527, 33.749], [6.48, 3.054, 33.749], [6.48, 4.582, 31.589], [4.32, 6.109, 18.63], [4.32, 7.636, 20.79], [6.48, 9.164, 20.79], [6.48, 10.691, 18.63], [4.32, 6.109, 22.949], [4.32, 7.636, 25.109], [6.48, 9.164, 25.109], [6.48, 10.691, 22.949], [4.32, 6.109, 27.269], [4.32, 7.636, 29.429], [6.48, 9.164, 29.429], [6.48, 10.691, 27.269], [4.32, 6.109, 31.589], [4.32, 7.636, 33.749], [6.48, 9.164, 33.749], [6.48, 10.691, 31.589]]}, "superlattice_after_relaxing": {"cell_A": [[8.639, 0.0, 0.0], [0.0, 12.218, 0.0], [0.0, 0.0, 34.829]], "symbols": ["Mg", "Se", "Mg", "Se", "Mg", "Te", "Mg", "Se", "Mg", "Se", "Mg", "Se", "Mg", "Te", "Mg", "Te", "Mg", "Se", "Mg", "Se", "Mg", "Se", "Mg", "Te", "Mg", "Se", "Mg", "Te", "Mg", "Te", "Mg", "Te", "Mg", "Se", "Mg", "Se", "Mg", "Te", "Mg", "Se", "Mg", "Se", "Mg", "Se", "Mg", "Te", "Mg", "Te", "Mg", "Se", "Mg", "Se", "Mg", "Se", "Mg", "Te", "Mg", "Se", "Mg", "Te", "Mg", "Te", "Mg", "Te", "Ga", "Sb", "Ga", "Sb", "Ga", "Sb", "Ga", "Sb", "Ga", "Sb", "Ga", "Sb", "Ga", "Sb", "Ga", "Sb", "Ga", "Sb", "Ga", "Sb", "Ga", "Sb", "Ga", "Sb", "Ga", "Sb", "Ga", "Sb", "Ga", "Sb", "Ga", "Sb", "Ga", "Sb", "Ga", "Sb", "Ga", "Sb", "Ga", "Sb", "Ga", "Sb", "Ga", "Sb", "Ga", "Sb", "Ga", "Sb", "Ga", "Sb", "Ga", "Sb", "Ga", "Sb", "Ga", "Sb", "Ga", "Sb", "Ga", "Sb", "Ga", "Sb", "Ga", "Sb"], "positions_A": [[0.136, -0.109, 1.206], [0.044, 1.466, 3.232], [2.167, 2.932, 3.235], [2.159, 4.446, 1.115], [0.009, 0.003, 5.328], [0.037, 1.437, 7.688], [2.261, 3.069, 7.64], [2.179, 4.367, 5.39], [0.004, 5.901, 1.167], [0.045, 7.399, 3.272], [2.164, 8.887, 3.121], [2.162, 10.515, 1.105], [0.127, 5.905, 5.356], [0.042, 7.391, 7.684], [2.158, 9.149, 7.728], [2.191, 10.56, 5.351], [4.187, -0.106, 1.251], [4.278, 1.454, 3.298], [6.474, 2.794, 3.086], [6.482, 4.445, 1.089], [4.308, 0.109, 5.493], [4.274, 1.453, 7.713], [6.37, 2.948, 7.744], [6.466, 4.372, 5.364], [4.317, 5.892, 1.15], [4.276, 7.401, 3.238], [6.476, 8.748, 3.263], [6.481, 10.55, 1.149], [4.197, 5.938, 5.33], [4.281, 7.395, 7.676], [6.485, 9.028, 7.614], [6.448, 10.58, 5.35], [0.123, -0.142, 9.958], [0.042, 1.455, 11.968], [2.173, 2.914, 11.971], [2.178, 4.395, 9.867], [0.0, -0.016, 14.069], [0.022, 1.446, 16.444], [2.284, 3.048, 16.331], [2.178, 4.373, 14.1], [0.004, 5.798, 9.945], [0.042, 7.397, 11.977], [2.168, 8.899, 11.832], [2.187, 10.564, 9.859], [0.119, 5.907, 14.087], [0.016, 7.45, 16.412], [2.157, 9.171, 16.426], [2.184, 10.556, 14.048], [4.197, -0.039, 9.848], [4.278, 1.431, 11.973], [6.469, 2.781, 11.85], [6.462, 4.398, 9.862], [4.312, 0.077, 14.186], [4.284, 1.405, 16.442], [6.342, 2.941, 16.47], [6.464, 4.371, 14.102], [4.316, 5.829, 9.958], [4.278, 7.408, 11.982], [6.474, 8.772, 11.987], [6.454, 10.569, 9.882], [4.203, 5.939, 14.086], [4.307, 7.457, 16.434], [6.485, 9.139, 16.438], [6.45, 10.564, 14.097], [0.005, 0.079, 18.776], [-0.002, 1.712, 20.846], [2.161, 3.23, 20.841], [2.176, 4.646, 18.63], [0.0, 0.162, 22.99], [0.001, 1.696, 25.15], [2.159, 3.228, 25.16], [2.157, 4.758, 22.998], [0.001, 0.166, 27.308], [-0.001, 1.686, 29.472], [2.161, 3.207, 29.497], [2.161, 4.741, 27.334], [0.001, 0.192, 31.65], [0.012, 1.633, 33.855], [2.162, 3.145, 33.74], [2.161, 4.76, 31.646], [0.006, 6.122, 18.765], [-0.004, 7.824, 20.795], [2.164, 9.355, 20.837], [2.165, 10.821, 18.648], [0.0, 6.294, 22.968], [0.002, 7.8, 25.147], [2.161, 9.328, 25.179], [2.157, 10.85, 23.015], [0.001, 6.27, 27.308], [-0.002, 7.806, 29.464], [2.161, 9.332, 29.506], [2.161, 10.858, 27.338], [0.006, 6.293, 31.629], [0.006, 7.701, 33.844], [2.161, 9.219, 33.735], [2.16, 10.872, 31.671], [4.311, 0.121, 18.695], [4.323, 1.713, 20.813], [6.48, 3.241, 20.868], [6.464, 4.656, 18.664], [4.319, 0.155, 22.966], [4.318, 1.696, 25.131], [6.48, 3.224, 25.178], [6.482, 4.76, 23.023], [4.32, 0.17, 27.299], [4.322, 1.684, 29.473], [6.48, 3.215, 29.509], [6.479, 4.743, 27.344], [4.319, 0.192, 31.659], [4.309, 1.628, 33.875], [6.48, 3.126, 33.751], [6.48, 4.759, 31.665], [4.314, 6.151, 18.805], [4.321, 7.828, 20.834], [6.472, 9.367, 20.821], [6.471, 10.831, 18.63], [4.319, 6.281, 22.985], [4.318, 7.798, 25.153], [6.479, 9.323, 25.163], [6.482, 10.85, 23.005], [4.319, 6.271, 27.313], [4.322, 7.806, 29.466], [6.479, 9.34, 29.478], [6.479, 10.859, 27.314], [4.315, 6.292, 31.627], [4.316, 7.702, 33.839], [6.481, 9.187, 33.665], [6.48, 10.872, 31.638]]}, "run_times": ["r²SCAN+rVV10 relaxation of a strained layer in VASP, 2 runs (4 to 32 atoms): 118 to 5,290 s each on 16 vCPUs (AMD EPYC).", "r²SCAN and HSE06 levels of a strained layer in VASP, 2 runs (4 to 32 atoms): 167 to 1,783 s each on 16 vCPUs (AMD EPYC, Intel Xeon).", "r²SCAN levels of a strained layer, without and with spin–orbit coupling, in VASP, 2 runs (4 to 32 atoms): 142 to 856 s each on 16 vCPUs (AMD EPYC).", "r²SCAN relaxation of the superlattice in VASP (128 atoms): 3,910 s on 60 vCPUs (AMD EPYC)."]}